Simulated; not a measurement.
{"formula": "Co3Ni2Ir4", "space_group": "C2/m", "property": "Mössbauer parameters", "of": {"nucleus": "193Ir"}, "method": {"name": "r²SCAN", "program": "dft", "known_error": "These runs use the DFT code's usual PAW data, as the ground state did."}, "notes": ["The hyperfine field rests on the calculated magnetic order, leaves out its orbital and dipolar parts, which can be as large, and isn't given as a value. It has hardly been tested at this nucleus, and may be several times off.", "Spin–orbit coupling is left out, which can move the gradients at and beside Ir. In our tests it moved some heavy elements' by next to nothing, and Bi's in Bi₂Se₃ by over half.", "The gradients are those of the magnetic state, whose order, uneven filling of the orbitals or slight distortion can give a site a gradient or an asymmetry that the structure's symmetry forbids.", "The remaining notes are on the crystal's structure and ground state.", "r²SCAN puts the magnetic metals Cr, Fe and Co too low in energy beside many of their compounds, so one that has been made can seem unstable, most of all where that element is among its competing phases.", "r²SCAN can give a metal moments that are too large, or that the real one lacks, and can choose the wrong order."], "structure": {"cell": {"a": 13.537, "b": 2.653, "c": 6.97, "beta": 115.47}, "sites": [["Co", "2a", 0, 0, 0], ["Co", "4i", 0.1482, 0, 0.671], ["Ni", "4i", 0.3323, 0, 0.0065], ["Ir", "4i", 0.1875, 0, 0.3247], ["Ir", "4i", 0.4825, 0, 0.6698]], "relaxed_in": "r²SCAN", "starting_structure": "a calculated one from the Alexandria database"}, "values": {"sites": {"Ir1": {"isomer_shift_mm_per_s": 0.59, "quadrupole_splitting_mm_per_s": -0.41, "Vzz_1e21_V_per_m2": -2.59, "asymmetry": 0.35, "Vzz_axis": "along b (towards a neighbouring Ir)", "contact_hyperfine_field_T": null}, "Ir2": {"isomer_shift_mm_per_s": 0.64, "quadrupole_splitting_mm_per_s": -0.65, "Vzz_1e21_V_per_m2": -3.81, "asymmetry": 0.79, "Vzz_axis": "along b (towards a neighbouring Ir)", "contact_hyperfine_field_T": null}}, "mean_isomer_shift_mm_per_s": 0.61}, "ground_state": {"method": "r²SCAN", "program": "dft", "energy_above_hull_meV_per_atom": 66, "magnetic_order": "ferromagnetic"}, "notes_on_the_results": {"notes": ["The parameters are for atoms at rest. Velocities are for the γ ray of 73 keV. The splitting has the sign of eQVzz, for the ground level's tabulated quadrupole moment Q of +751 mb (Stone, IAEA, INDC(NDS)-0833, 2021). A site's number counts its element's sites in the structure's order.", "At Ir1 the calculation gives a contact hyperfine field of −47.0 T, counted as positive along the crystal's net spin moment.", "At Ir2 the calculation gives a contact hyperfine field of −63.1 T, counted as positive along the crystal's net spin moment.", "By Löwdin's projections in the DFT code, Ir1's d orbitals hold 7.97 electrons, and dxy + dx²−y² − (dxz + dyz)/2 − dz² is +0.11, with z along the axis of Vzz; Ir2's d orbitals hold 7.99 electrons, and dxy + dx²−y² − (dxz + dyz)/2 − dz² is +0.04, with z along the axis of Vzz. These counts move charge from anions to cations, so they compare only between sites with like neighbours, and to about 0.03 electron. A positive imbalance makes Vzz more positive, but uneven p orbitals, which aren't counted, often outweigh it.", "The isomer shift is against Ir metal, from the density at the nucleus by a straight line that is fitted to the measured shifts of 7 sites. So few sites make the known error itself unsure, and five of them are complex ions, which we calculated in salts of our own choice."]}, "run_times": {"this_property": ["r²SCAN single point with electric field gradients (9 atoms, 3,840 k-points, spin-polarised): 5.5 min on 16 vCPUs (Intel Xeon).", "r²SCAN single point with electric field gradients on a coarser k-mesh as a check (9 atoms, 1,728 k-points, spin-polarised): 57 s on 16 vCPUs (Intel Xeon).", "r²SCAN single point (9 atoms, 800 k-points, spin-polarised): 85 s on 16 vCPUs (Intel Xeon).", "Together these used 2.1 vCPU-hours."]}}